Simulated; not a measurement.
{"formula": "CdGa4P4S", "space_group": "R3m", "property": "band gap under pressure", "method": {"name": "r²SCAN, from cells of slightly less and more volume with the shape and atoms relaxed, at 0 K", "program": "dft", "known_error": "In our tests of r²SCAN on nine mostly stiff crystals without moments, the gap's dE/d ln V was on average 1.0 eV from the measured one and its dE/dP 7 meV per GPa, though a soft crystal's error per GPa can be many times that."}, "notes": ["The remaining notes are on the crystal's structure and ground state.", "The gap in r²SCAN is typically 20 to 30% too narrow, by our tests."], "caution": "Some of these results are doubtful; see the notes after them.", "values": {"gap_slope_with_pressure_meV_per_GPa": null, "gap_slope_with_log_volume_eV": null, "least_direct_gap_slope_with_log_volume_eV": null, "hydrostatic_bulk_modulus_GPa": 81.5}, "structure": {"cell": {"a": 3.885, "c": 48.454}, "sites": [["Cd", "3a", 0, 0, 0], ["Ga", "3a", 0, 0, 0.1969], ["Ga", "3a", 0, 0, 0.4007], ["Ga", "3a", 0, 0, 0.5947], ["Ga", "3a", 0, 0, 0.7988], ["P", "3a", 0, 0, 0.0516], ["P", "3a", 0, 0, 0.2459], ["P", "3a", 0, 0, 0.4497], ["P", "3a", 0, 0, 0.8478], ["S", "3a", 0, 0, 0.6421]], "relaxed_in": "r²SCAN", "starting_structure": "a calculated one, made by putting other elements into a structure from the Materials Project or the Crystallography Open Database and relaxing it with the learned potential PET-OMat"}, "ground_state": {"method": "r²SCAN", "program": "dft", "energy_above_hull_meV_per_atom": 21, "band_gap_eV": 1.91, "magnetic_order": "none"}, "notes_on_the_results": {"notes": ["With 2% less and more volume (steps of 0.02 in ln V), and the shape and atoms relaxed, the pressure changes by +1.70 and −1.56 GPa, which is a bulk modulus of 81.5 GPa. Each 1% of volume changes a by 0.35% and c by 0.30%.", "The r²SCAN gap changes by +11 meV when squeezed and by −111 meV when stretched. Those make no single slope. The squeezed side alone gives a dE/d ln V of −0.54 eV and the stretched side −5.56, and neither counts as a result.", "The least direct gap changes by +75 meV when squeezed and by −111 meV when stretched. Those make no single slope. The squeezed side alone gives a dE/d ln V of −3.73 eV and the stretched side −5.56, and neither counts as a result."]}, "run_times": {"this_property": ["r²SCAN relaxation in a fixed cell, 5 runs (10 atoms, 200 k-points): from 7 s (2 steps) to 13 s (4 steps) on 16 vCPUs (AMD EPYC), summing to 52 s.", "r²SCAN single point with band energies, 3 runs (10 atoms, 49 k-points): from 11 s (bands at 34 k-points) to 13 s (bands at 35 k-points) on 4 vCPUs (AMD EPYC), summing to 36 s.", "Together these used 16 vCPU-minutes."]}}